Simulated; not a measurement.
{"formula": "Ce5C2Br9", "space_group": "Pnma", "property": "band gap", "method": {"name": "HSE06, without phonons or spin–orbit coupling", "program": "dft", "known_error": "We have no test on such magnets, and in our tests on 44 magnetic insulators of 3d metals HSE06 missed the measured gap by 0.7 eV on average."}, "notes": ["HSE06's band edges were sought on its k-mesh, at points where the ground state's bands lie at or near their edges, and where its own levels pointed to a narrower gap. So a place that symmetry doesn't fix is usually taken from those bands, and is only rough.", "Coordinates of k are in the reciprocal axes of the conventional cell.", "The remaining notes are on the crystal's structure and ground state.", "r²SCAN+U can choose the wrong magnetic order, or give one to a crystal that really has none."], "caution": "The crystal's structure or ground state is in some doubt; see the notes after the results.", "structure": {"cell": {"a": 11.31, "b": 9.929, "c": 16.673}, "sites": [["Ce", "4c", 0.0376, 0.25, 0.0648], ["Ce", "4c", 0.069, 0.25, 0.8416], ["Ce", "4c", 0.366, 0.25, 0.1455], ["Ce", "8d", 0.1918, 0.5468, 0.4484], ["C", "4c", 0.1793, 0.25, 0.9561], ["C", "4c", 0.2553, 0.25, 0.0269], ["Br", "4c", 0.1183, 0.25, 0.4365], ["Br", "4c", 0.1341, 0.25, 0.2262], ["Br", "4c", 0.3399, 0.25, 0.7907], ["Br", "8d", 0.0688, 0.0359, 0.6085], ["Br", "8d", 0.1149, 0.5726, 0.0594], ["Br", "8d", 0.1311, 0.5508, 0.8233]], "relaxed_in": "r²SCAN+U (U = 1 eV on Ce)", "starting_structure": "a measured one from the Crystallography Open Database"}, "values": {"band_gap_eV": 2.64, "gap_type": "direct", "valence_top_at": "near k = (0, 0.33, 0)", "conduction_bottom_at": "near k = (0, 0.33, 0)", "least_direct_gap_eV": 2.64, "sizes_of_the_largest_moments_within_atomic_spheres_μB": {"Ce": 0.96}}, "ground_state": {"method": "r²SCAN+U", "program": "dft", "energy_above_hull_meV_per_atom": 0, "band_gap_eV": 1.5, "magnetic_order": "ferrimagnetic", "kind_of_order_is_decided_in_this_method": false}, "notes_on_the_results": {"notes": ["Both edges belong to the spin of the positive moments.", "The conduction bands are as low at Γ, to within 0.01 eV.", "The remaining notes are on the crystal's structure and ground state.", "Two compounds that might be among its lowest competing phases, Ce₅C₂Br₈ (structure by analogy, space group P-1, with 60 atoms in its primitive cell) and Ce₁₂C₆Br₁₇ (structure by analogy, space group C2/c, with 70 atoms in its primitive cell), went uncalculated, so the energy above the hull may be too low.", "The magnetic order is undecided, since the runs disagree on how the lowest states rank. Its opposed Ce moments are equal, as in an antiferromagnet, and it counts as ferrimagnetic only because no symmetry relates their sites."]}, "run_times": {"this_property": ["HSE06 single point with band energies, with its SCF unconverged, 2 runs (64 atoms, 4 k-points, bands at 2 k-points, spin-polarised): 16 to 41 min each on 32 vCPUs (Intel Xeon).", "PBEsol+U single point, with its SCF unconverged, 2 runs (64 atoms, 2 k-points, spin-polarised): 55 to 63 min each on 16 vCPUs (Intel Xeon).", "PBEsol+U single point, 2 runs (64 atoms, 2 k-points, spin-polarised): 2.7 min to 2.1 h each on 16 vCPUs (Intel Xeon).", "PBEsol+U search for the lowest filling of the orbitals (64 atoms, 2 k-points, spin-polarised, light settings): 2.0 h on 16 vCPUs (Intel Xeon).", "HSE06 single point with band energies (64 atoms, 4 k-points, bands at 2 k-points, spin-polarised): 2.1 h on 32 vCPUs (Intel Xeon).", "Together these used 196 vCPU-hours."]}}